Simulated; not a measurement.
{"material": "LaIr₅ on GaAs(110)", "family": "metallic compounds on III–V and II–VI semiconductors", "design": {"semiconductor": "GaAs", "face": "(110)", "contact": "LaIr5"}, "name": "LaIr₅ on GaAs(110)", "semiconductor": "GaAs", "semiconductor_face": "(110)", "contact": "LaIr5", "contact_structure": "relaxed from COD 1523280", "contact_space_group": "P6/mmm", "spin": "none, so any magnetic order is left out", "terminating_element": null, "segregated_element": null, "method": "Periodic cells of alternating semiconductor and contact, each with two interfaces and its own orientation of the contact, which takes the strain. The learned potential PET-MAD chose each cell's endings and arrangement. Our DFT code then relaxed all but the semiconductor's middle in r²SCAN (PAW, 480 eV). A barrier joins r²SCAN's Fermi level to the bulk's HSE06 band edges through the electrostatic potential in that middle, with spin–orbit coupling in the valence edge. It and the interface energy are means of the cell's two interfaces. The interface energy is against the bulk semiconductor and the strained contact, whose strain energy is the learned potential's, at the chemical potentials given, which are in the middle of any range that is left free, and against the pure element for any added atoms. That with no reservoir has each cell at the potentials that favour it least, of those that the two crystals allow. A relaxation has settled once its forces are under 0.12 eV/Å and the next step promises under 0.03 eV, or once they are under 0.35 eV/Å and two steps have gained under 0.03 eV.", "check_against_measurements": {"summary": "This method failed its comparison with measurements on such contacts. Against 47 published barriers of cleanly laid contacts on III–V crystals, nearly all pure metals and two on an antimony-covered face, it was 0.30 eV off (root mean square), and 0.19 eV too low on average. The difference between two contacts on one crystal was 0.22 eV off, which is worse than the 0.17 eV of predicting none, though the difference between two semiconductors under one metal did beat that. These compounds, the ordered alloys and interface energies are unchecked. So these values are this method's, and aren't known to be a real contact's.", "properties": {}}, "notes": ["arsenic's chemical potential is against its layers as r²SCAN relaxed them, which lie much further apart than in grey arsenic", "every interface is clean and at 0 K; the search lets the outer 3 to 4 Å of each crystal mix, which for a reactive metal can take up most or all of the contact, as that may be only 11 Å thick", "the search is short and can miss the lowest arrangement, and the barriers have no image lowering or band bending", "the k-mesh is shifted to leave out the zone's centre, so states at a band's very edge aren't sampled; a negative barrier means that the Fermi level lies in the band, and its size is rough", "VASP supplied the band edges' small steps from the k-mesh to the true extrema, and the spin–orbit shift"], "caution": "Some of these results are doubtful; see the notes after them.", "electron_barrier_eV": 0.56, "hole_barrier_eV": 0.67, "hse06_band_gap_eV": 1.23, "interface_energy_J_per_m2": -0.75, "interface_energy_with_no_reservoir_J_per_m2": -0.13, "values_are": "means over the cells", "cells_without_a_result": 0, "barrier_standard_error_eV": 0.07, "barrier_standard_error_is": "from the 0.14 eV by which such a contact's cells usually scatter", "chemical_potentials_against_the_elements_eV": {"Ga": -0.45, "As": -0.45, "La": -0.94, "Ir": -0.19}, "cells": [{"contact_face": "(10-11)", "contact_strains_percent": [5.9, -4.9], "area_angstrom2": 68.2, "formula": "As42Ga41Ir45La14", "electron_barrier_eV": 0.53, "hole_barrier_eV": 0.69, "interface_energy_J_per_m2": -0.66, "rough_electron_barriers_at_the_semiconductors_upper_and_lower_faces_from_the_field_in_its_middle_eV": [0.44, 0.62], "k_mesh": [6, 2, 1], "largest_force_eV_per_angstrom": 0.096, "relaxation_settled": true, "thickest_mixed_layer_angstrom": 2.0, "contact_atoms": 59, "contact_atoms_over_3.6_angstrom_from_the_semiconductors": 35, "structure_from_the_learned_potential": {"lattice_angstrom": [[0.0, 5.671, 0.0], [-12.029, 0.0, 0.0], [6.309, 0.579, 43.499]], "species": ["Ir", "Ir", "Ir", "Ir", "Ir", "Ir", "La", "La", "Ir", "Ir", "Ir", "Ir", "Ir", "Ga", "Ga", "As", "Ga", "La", "As", "As", "La", "As", "Ga", "Ga", "Ga", "As", "As", "As", "As", "As", "Ga", "Ga", "Ga", "Ga", "Ga", "Ga", "As", "As", "As", "Ga", "As", "Ga", "As", "Ga", "As", "Ga", "As", "Ga", "As", "Ga", "As", "Ga", "As", "Ga", "As", "Ga", "As", "Ga", "As", "Ga", "As", "Ga", "As", "Ga", "As", "Ga", "As", "Ga", "As", "Ga", "As", "Ga", "As", "Ga", "As", "Ga", "As", "Ga", "As", "Ga", "As", "As", "As", "As", "Ga", "Ga", "Ga", "Ga", "Ga", "As", "Ga", "As", "As", "La", "La", "As", "As", "As", "Ga", "Ga", "Ir", "Ir", "Ir", "Ir", "La", "La", "Ir", "Ir", "Ir", "Ir", "Ir", "Ir", "Ir", "Ir", "Ir", "La", "Ir", "La", "Ir", "Ir", "Ir", "Ir", "Ir", "Ir", "Ir", "Ir", "Ir", "Ir", "La", "La", "Ir", "Ir", "Ir", "Ir", "Ir", "Ir", "Ir", "Ir", "Ir", "Ir", "La", "La"], "cartesian_positions_angstrom": [[-4.813, 0.618, -18.71], [-10.808, 3.414, -18.594], [-1.294, 3.703, -18.282], [-7.245, 1.072, -18.252], [-3.899, 4.057, -17.857], [-9.789, 1.261, -17.65], [-2.433, 1.021, -17.027], [-8.313, 4.032, -17.027], [-11.62, 5.308, -16.93], [-5.445, 2.382, -16.596], [-5.596, 5.418, -16.34], [-11.679, 2.48, -16.252], [-7.95, 1.212, -15.706], [-1.455, 4.071, -15.612], [-3.903, 3.928, -15.32], [-9.729, 2.62, -14.646], [-6.628, 2.959, -14.488], [-10.66, 5.564, -14.331], [-1.298, 1.658, -14.263], [-7.109, 5.367, -14.058], [-4.373, 1.059, -13.753], [-3.957, 4.154, -12.18], [-1.843, 2.813, -12.088], [-10.088, 2.901, -12.067], [-6.146, 2.958, -11.995], [-0.02, 4.351, -11.992], [-8.124, 4.388, -11.862], [-5.975, 1.389, -10.087], [-1.996, 1.374, -10.078], [-10.046, 1.457, -10.044], [-3.97, 5.562, -10.093], [-12.017, 5.652, -9.967], [-8.039, 5.771, -9.902], [-2.015, 2.8, -8.049], [-5.984, 2.817, -8.044], [-10.036, 2.857, -8.016], [-4.0, 4.243, -8.032], [-8.004, 4.24, -8.001], [-0.016, 4.24, -7.988], [0.0, 0.0, -6.015], [-2.005, 1.418, -6.015], [-8.019, 0.0, -6.015], [-10.024, 1.418, -6.015], [-4.01, 0.0, -6.015], [-6.015, 1.418, -6.015], [-10.024, 2.835, -4.01], [0.0, 4.253, -4.01], [-6.015, 2.835, -4.01], [-8.019, 4.253, -4.01], [-2.005, 2.835, -4.01], [-4.01, 4.253, -4.01], [-8.019, 0.0, -2.005], [-10.024, 1.418, -2.005], [-4.01, 0.0, -2.005], [-6.015, 1.418, -2.005], [0.0, 0.0, -2.005], [-2.005, 1.418, -2.005], [-6.015, 2.835, 0.0], [-8.019, 4.253, 0.0], [-2.005, 2.835, 0.0], [-4.01, 4.253, 0.0], [-10.024, 2.835, 0.0], [-12.029, 4.253, 0.0], [-4.01, 0.0, 2.005], [-6.015, 1.418, 2.005], [0.0, 0.0, 2.005], [-2.005, 1.418, 2.005], [-8.019, 0.0, 2.005], [-10.024, 1.418, 2.005], [-2.005, 2.835, 4.01], [-4.01, 4.253, 4.01], [-10.024, 2.835, 4.01], [-12.029, 4.253, 4.01], [-6.015, 2.835, 4.01], [-8.019, 4.253, 4.01], [0.0, 0.0, 6.015], [-2.005, 1.418, 6.015], [-8.019, 0.0, 6.015], [-10.024, 1.418, 6.015], [-4.01, 0.0, 6.015], [-6.015, 1.418, 6.015], [-3.993, 4.204, 8.008], [-8.055, 4.285, 8.064], [-12.011, 4.294, 8.127], [-6.052, 2.878, 7.951], [-10.042, 2.834, 8.001], [-1.951, 2.778, 8.033], [-4.218, 5.724, 9.912], [-8.074, 5.861, 9.993], [-6.023, 1.562, 9.953], [-11.738, 5.765, 10.197], [-1.999, 1.288, 10.117], [-9.98, 1.726, 10.142], [-2.001, 4.063, 11.334], [-7.631, 3.021, 11.942], [-4.994, 4.553, 12.025], [-11.299, 4.719, 12.568], [-8.422, 5.731, 12.721], [-2.178, 1.434, 12.884], [-4.639, 1.907, 13.084], [-0.628, 3.112, 13.913], [-6.236, 5.865, 13.891], [-0.676, 5.769, 14.322], [-6.527, 2.99, 14.51], [-10.143, 1.68, 14.57], [-3.663, 4.488, 14.718], [-8.368, 4.671, 15.137], [-2.29, 1.809, 15.48], [-10.9, 4.433, 15.831], [-4.866, 1.485, 15.954], [-7.402, 1.16, 16.112], [-1.303, 4.023, 16.311], [-9.096, 2.925, 17.084], [-3.07, 5.691, 17.304], [-9.348, 5.755, 17.475], [-6.301, 4.196, 17.445], [-3.36, 2.907, 17.649], [-0.31, 1.294, 17.581], [-5.031, 1.175, 18.567], [-11.061, 4.005, 18.45], [-7.545, 1.497, 18.843], [-1.556, 4.271, 19.03], [-4.06, 4.658, 19.505], [-10.046, 1.79, 19.401], [-5.824, 2.984, 20.326], [0.248, 5.732, 20.368], [-6.097, 5.788, 20.732], [-0.015, 2.939, 20.715], [-8.91, 4.522, 20.457], [-2.946, 1.707, 20.613], [-7.821, 1.816, 21.571], [-1.784, 4.646, 21.674], [-10.299, 1.436, 22.08], [-4.316, 4.354, 22.178], [-6.82, 3.985, 22.552], [-0.786, 1.194, 22.591], [-8.774, 2.843, 23.83], [-2.824, 5.805, 23.87], [-8.511, 5.697, 23.458], [-2.548, 2.902, 23.531], [-11.569, 4.144, 23.536], [-5.628, 1.314, 23.598]]}, "structure_relaxed_in_r2scan": {"lattice_angstrom": [[0.0, 5.671, 0.0], [-12.029, 0.0, 0.0], [6.56, 0.496, 43.55]], "species": ["Ir", "Ir", "Ir", "Ir", "Ir", "Ir", "La", "La", "Ir", "Ir", "Ir", "Ir", "Ir", "Ga", "Ga", "As", "Ga", "La", "As", "As", "La", "As", "Ga", "Ga", "Ga", "As", "As", "As", "As", "As", "Ga", "Ga", "Ga", "Ga", "Ga", "Ga", "As", "As", "As", "Ga", "As", "Ga", "As", "Ga", "As", "Ga", "As", "Ga", "As", "Ga", "As", "Ga", "As", "Ga", "As", "Ga", "As", "Ga", "As", "Ga", "As", "Ga", "As", "Ga", "As", "Ga", "As", "Ga", "As", "Ga", "As", "Ga", "As", "Ga", "As", "Ga", "As", "Ga", "As", "Ga", "As", "As", "As", "As", "Ga", "Ga", "Ga", "Ga", "Ga", "As", "Ga", "As", "As", "La", "La", "As", "As", "As", "Ga", "Ga", "Ir", "Ir", "Ir", "Ir", "La", "La", "Ir", "Ir", "Ir", "Ir", "Ir", "Ir", "Ir", "Ir", "Ir", "La", "Ir", "La", "Ir", "Ir", "Ir", "Ir", "Ir", "Ir", "Ir", "Ir", "Ir", "Ir", "La", "La", "Ir", "Ir", "Ir", "Ir", "Ir", "Ir", "Ir", "Ir", "Ir", "Ir", "La", "La"], "cartesian_positions_angstrom": [[-4.891, 0.625, -18.671], [-10.871, 3.424, -18.552], [-1.355, 3.7, -18.271], [-7.311, 1.11, -18.305], [-3.966, 4.105, -17.882], [-9.857, 1.272, -17.714], [-2.463, 1.02, -16.981], [-8.335, 4.047, -16.991], [-11.67, 5.337, -16.967], [-5.511, 2.369, -16.668], [-5.681, 5.419, -16.254], [-11.727, 2.45, -16.211], [-7.991, 1.244, -15.786], [-1.48, 4.045, -15.64], [-3.933, 3.894, -15.372], [-9.754, 2.62, -14.634], [-6.596, 2.958, -14.496], [-10.747, 5.548, -14.352], [-1.267, 1.623, -14.224], [-7.043, 5.553, -14.033], [-4.235, 1.041, -13.642], [-3.953, 4.146, -12.104], [-1.814, 2.827, -12.065], [-10.087, 2.874, -12.066], [-6.16, 2.971, -12.009], [-0.001, 4.354, -11.958], [-8.137, 4.397, -11.913], [-5.981, 1.399, -10.092], [-1.988, 1.383, -10.057], [-10.03, 1.453, -10.023], [-3.965, 5.579, -10.06], [-12.003, 5.662, -9.949], [-8.03, 5.751, -9.926], [-2.008, 2.813, -8.045], [-5.989, 2.814, -8.05], [-10.024, 2.86, -8.016], [-4.003, 4.243, -8.014], [-8.0, 4.244, -8.001], [-0.006, 4.241, -7.977], [0.0, 0.0, -6.015], [-2.005, 1.418, -6.015], [-8.019, 0.0, -6.015], [-10.024, 1.418, -6.015], [-4.01, 0.0, -6.015], [-6.015, 1.418, -6.015], [-10.024, 2.835, -4.01], [0.0, 4.253, -4.01], [-6.015, 2.835, -4.01], [-8.019, 4.253, -4.01], [-2.005, 2.835, -4.01], [-4.01, 4.253, -4.01], [-8.019, 0.0, -2.005], [-10.024, 1.418, -2.005], [-4.01, 0.0, -2.005], [-6.015, 1.418, -2.005], [0.0, 0.0, -2.005], [-2.005, 1.418, -2.005], [-6.015, 2.835, 0.0], [-8.019, 4.253, 0.0], [-2.005, 2.835, 0.0], [-4.01, 4.253, 0.0], [-10.024, 2.835, 0.0], [-12.029, 4.253, 0.0], [-4.01, 0.0, 2.005], [-6.015, 1.418, 2.005], [0.0, 0.0, 2.005], [-2.005, 1.418, 2.005], [-8.019, 0.0, 2.005], [-10.024, 1.418, 2.005], [-2.005, 2.835, 4.01], [-4.01, 4.253, 4.01], [-10.024, 2.835, 4.01], [-12.029, 4.253, 4.01], [-6.015, 2.835, 4.01], [-8.019, 4.253, 4.01], [0.0, 0.0, 6.015], [-2.005, 1.418, 6.015], [-8.019, 0.0, 6.015], [-10.024, 1.418, 6.015], [-4.01, 0.0, 6.015], [-6.015, 1.418, 6.015], [-4.005, 4.213, 8.012], [-8.089, 4.288, 8.041], [-12.026, 4.299, 8.103], [-6.073, 2.902, 7.939], [-10.067, 2.822, 8.015], [-1.966, 2.78, 8.039], [-4.24, 5.742, 9.915], [-8.119, 5.853, 9.964], [-6.064, 1.542, 9.893], [-11.777, 5.768, 10.168], [-2.024, 1.286, 10.11], [-10.009, 1.74, 10.171], [-2.072, 4.034, 11.39], [-7.542, 2.876, 12.02], [-4.994, 4.585, 12.012], [-11.297, 4.648, 12.556], [-8.495, 5.578, 12.694], [-2.179, 1.355, 12.93], [-4.642, 1.727, 13.281], [-0.623, 3.067, 13.9], [-6.325, 5.708, 13.951], [-0.648, 5.687, 14.341], [-6.588, 2.932, 14.586], [-10.116, 1.622, 14.591], [-3.737, 4.374, 14.725], [-8.441, 4.602, 15.22], [-2.275, 1.721, 15.505], [-10.922, 4.422, 15.946], [-4.894, 1.408, 15.973], [-7.43, 1.085, 16.165], [-1.346, 3.953, 16.264], [-9.026, 2.883, 17.168], [-3.028, 5.639, 17.321], [-9.318, 5.73, 17.576], [-6.252, 4.184, 17.557], [-3.333, 2.911, 17.656], [-0.27, 1.27, 17.667], [-4.944, 1.124, 18.609], [-10.961, 3.929, 18.549], [-7.45, 1.47, 18.869], [-1.43, 4.25, 18.939], [-3.9, 4.67, 19.632], [-9.937, 1.792, 19.516], [-5.739, 2.98, 20.375], [0.328, 5.702, 20.418], [-6.012, 5.764, 20.765], [0.031, 2.883, 20.763], [-8.846, 4.543, 20.546], [-2.883, 1.746, 20.649], [-7.774, 1.817, 21.552], [-1.77, 4.631, 21.608], [-10.233, 1.403, 22.207], [-4.274, 4.315, 22.297], [-6.761, 3.938, 22.587], [-0.747, 1.112, 22.578], [-8.648, 2.775, 23.91], [-2.663, 5.69, 23.928], [-8.362, 5.712, 23.514], [-2.362, 2.932, 23.576], [-11.449, 4.115, 23.534], [-5.496, 1.309, 23.61]]}}, {"contact_face": "(10-10)", "contact_strains_percent": [5.9, -6.8], "area_angstrom2": 45.5, "formula": "As25Ga27Ir30La9", "electron_barrier_eV": 0.51, "hole_barrier_eV": 0.72, "interface_energy_J_per_m2": -1.07, "rough_electron_barriers_at_the_semiconductors_upper_and_lower_faces_from_the_field_in_its_middle_eV": [0.69, 0.33], "k_mesh": [4, 4, 1], "largest_force_eV_per_angstrom": 0.036, "relaxation_settled": true, "thickest_mixed_layer_angstrom": 2.8, "contact_atoms": 39, "contact_atoms_over_3.6_angstrom_from_the_semiconductors": 21, "structure_from_the_learned_potential": {"lattice_angstrom": [[4.01, 5.671, 0.0], [-4.01, 5.671, 0.0], [-0.604, -0.795, 41.542]], "species": ["Ir", "Ir", "Ir", "Ir", "Ir", "Ir", "Ga", "Ir", "La", "La", "Ir", "La", "As", "As", "Ga", "As", "Ga", "Ga", "Ga", "As", "As", "Ga", "As", "Ga", "As", "Ga", "As", "Ga", "As", "Ga", "As", "Ga", "As", "Ga", "As", "Ga", "As", "Ga", "As", "Ga", "As", "Ga", "As", "Ga", "As", "Ga", "As", "Ga", "As", "As", "As", "Ga", "Ga", "Ga", "Ga", "As", "As", "As", "As", "Ga", "Ga", "Ga", "Ga", "Ir", "Ir", "La", "La", "Ir", "Ir", "Ir", "Ir", "Ir", "Ir", "Ir", "Ir", "La", "La", "Ir", "Ir", "Ir", "Ir", "Ir", "Ir", "Ir", "Ir", "Ir", "Ir", "La", "La", "Ir", "Ir"], "cartesian_positions_angstrom": [[0.592, 7.25, -16.067], [0.601, 1.996, -15.528], [-1.486, 5.916, -15.054], [-1.627, 3.162, -15.042], [2.648, 5.94, -14.968], [-1.191, 8.85, -15.031], [0.641, 4.472, -14.537], [0.576, 10.304, -13.786], [0.386, 7.294, -13.004], [0.191, 1.7, -12.737], [-0.856, 4.608, -12.558], [2.153, 4.366, -11.729], [1.063, 9.864, -11.461], [2.001, 6.957, -10.165], [-0.311, 5.488, -10.242], [-1.925, 7.362, -10.077], [-3.827, 5.833, -9.764], [2.035, 8.404, -8.079], [-2.006, 8.581, -7.977], [-0.046, 4.264, -8.089], [0.066, 9.898, -7.957], [0.0, 0.0, -6.015], [-2.005, 7.088, -6.015], [0.0, 5.671, -6.015], [2.005, 7.088, -6.015], [2.005, 2.835, -4.01], [0.0, 9.924, -4.01], [-2.005, 2.835, -4.01], [0.0, 4.253, -4.01], [-4.01, 5.671, -2.005], [-2.005, 7.088, -2.005], [0.0, 5.671, -2.005], [2.005, 7.088, -2.005], [2.005, 2.835, 0.0], [0.0, 9.924, 0.0], [-2.005, 2.835, 0.0], [0.0, 4.253, 0.0], [0.0, 0.0, 2.005], [-2.005, 7.088, 2.005], [0.0, 5.671, 2.005], [2.005, 7.088, 2.005], [-2.005, 8.506, 4.01], [0.0, 9.924, 4.01], [-2.005, 2.835, 4.01], [0.0, 4.253, 4.01], [0.0, 0.0, 6.015], [-2.005, 7.088, 6.015], [0.0, 5.671, 6.015], [2.005, 7.088, 6.015], [-0.004, 4.25, 8.017], [-0.001, 9.893, 7.973], [2.011, 8.489, 8.047], [-2.016, 8.491, 8.046], [-0.002, 5.688, 10.0], [-0.001, 11.347, 9.911], [2.014, 7.107, 10.085], [-2.018, 7.109, 10.084], [-0.005, 4.283, 12.02], [-0.004, 9.857, 11.862], [2.042, 8.34, 12.289], [-2.05, 8.344, 12.288], [-0.006, 6.352, 13.469], [-0.004, 0.594, 13.275], [-2.106, 7.092, 14.5], [2.094, 7.085, 14.502], [-0.002, 9.313, 14.819], [-0.005, 3.683, 15.123], [-0.004, 0.574, 16.279], [-0.007, 6.674, 16.115], [-2.069, 7.882, 17.157], [2.055, 7.875, 17.162], [1.783, 5.201, 17.214], [-1.795, 5.202, 17.216], [-0.005, 9.605, 17.614], [-0.008, 3.636, 18.225], [-0.004, 0.768, 19.378], [-0.008, 6.641, 19.491], [-2.269, 3.663, 19.475], [2.252, 3.673, 19.472], [-0.01, 9.643, 21.33], [-0.01, 3.599, 20.759], [-1.993, 7.942, 21.79], [1.972, 7.941, 21.795], [-1.748, 5.191, 21.788], [1.727, 5.189, 21.795], [-0.011, 0.647, 22.358], [-0.01, 6.69, 22.942], [-0.012, 3.639, 23.913], [0.002, 9.516, 24.333], [-2.253, 6.556, 24.2], [2.237, 6.559, 24.216]]}, "structure_relaxed_in_r2scan": {"lattice_angstrom": [[4.01, 5.671, 0.0], [-4.01, 5.671, 0.0], [-0.512, -0.831, 41.6]], "species": ["Ir", "Ir", "Ir", "Ir", "Ir", "Ir", "Ga", "Ir", "La", "La", "Ir", "La", "As", "As", "Ga", "As", "Ga", "Ga", "Ga", "As", "As", "Ga", "As", "Ga", "As", "Ga", "As", "Ga", "As", "Ga", "As", "Ga", "As", "Ga", "As", "Ga", "As", "Ga", "As", "Ga", "As", "Ga", "As", "Ga", "As", "Ga", "As", "Ga", "As", "As", "As", "Ga", "Ga", "Ga", "Ga", "As", "As", "As", "As", "Ga", "Ga", "Ga", "Ga", "Ir", "Ir", "La", "La", "Ir", "Ir", "Ir", "Ir", "Ir", "Ir", "Ir", "Ir", "La", "La", "Ir", "Ir", "Ir", "Ir", "Ir", "Ir", "Ir", "Ir", "Ir", "Ir", "La", "La", "Ir", "Ir"], "cartesian_positions_angstrom": [[0.517, 7.25, -16.094], [0.545, 1.906, -15.528], [-1.47, 5.878, -15.036], [-1.658, 3.134, -15.046], [2.555, 5.926, -14.952], [-1.256, 8.838, -14.972], [0.61, 4.4, -14.481], [0.555, 10.322, -13.778], [0.392, 7.294, -13.03], [0.197, 1.684, -12.738], [-0.932, 4.574, -12.546], [2.105, 4.341, -11.658], [0.98, 9.836, -11.447], [2.008, 6.948, -10.158], [-0.368, 5.467, -10.246], [-1.948, 7.343, -10.047], [-3.848, 5.84, -9.727], [2.042, 8.391, -8.091], [-2.017, 8.584, -7.967], [-0.054, 4.271, -8.067], [0.067, 9.89, -7.94], [0.0, 0.0, -6.015], [-2.005, 7.088, -6.015], [0.0, 5.671, -6.015], [2.005, 7.088, -6.015], [2.005, 2.835, -4.01], [0.0, 9.924, -4.01], [-2.005, 2.835, -4.01], [0.0, 4.253, -4.01], [-4.01, 5.671, -2.005], [-2.005, 7.088, -2.005], [0.0, 5.671, -2.005], [2.005, 7.088, -2.005], [2.005, 2.835, 0.0], [0.0, 9.924, 0.0], [-2.005, 2.835, 0.0], [0.0, 4.253, 0.0], [0.0, 0.0, 2.005], [-2.005, 7.088, 2.005], [0.0, 5.671, 2.005], [2.005, 7.088, 2.005], [-2.005, 8.506, 4.01], [0.0, 9.924, 4.01], [-2.005, 2.835, 4.01], [0.0, 4.253, 4.01], [0.0, 0.0, 6.015], [-2.005, 7.088, 6.015], [0.0, 5.671, 6.015], [2.005, 7.088, 6.015], [-0.001, 4.257, 8.005], [-0.001, 9.901, 7.969], [2.012, 8.496, 8.037], [-2.015, 8.496, 8.038], [-0.002, 5.69, 9.989], [-0.002, 11.349, 9.912], [2.014, 7.113, 10.057], [-2.018, 7.113, 10.058], [-0.003, 4.275, 12.004], [-0.003, 9.852, 11.871], [2.036, 8.314, 12.287], [-2.042, 8.314, 12.288], [-0.003, 6.366, 13.448], [-0.003, 0.611, 13.227], [-2.124, 7.065, 14.486], [2.117, 7.065, 14.484], [-0.004, 9.25, 14.844], [-0.003, 3.651, 15.076], [-0.005, 0.542, 16.283], [-0.004, 6.608, 16.061], [-2.056, 7.879, 17.133], [2.046, 7.878, 17.128], [1.794, 5.12, 17.163], [-1.803, 5.123, 17.162], [-0.005, 9.555, 17.623], [-0.007, 3.606, 18.246], [-0.008, 0.743, 19.375], [-0.006, 6.593, 19.465], [-2.262, 3.565, 19.478], [2.247, 3.581, 19.482], [0.002, 9.606, 21.346], [-0.008, 3.582, 20.757], [-1.991, 7.884, 21.808], [1.999, 7.892, 21.824], [-1.753, 5.152, 21.83], [1.751, 5.146, 21.815], [-0.002, 0.591, 22.366], [0.009, 6.649, 22.984], [-0.006, 3.591, 24.015], [0.016, 9.478, 24.358], [-2.228, 6.549, 24.224], [2.247, 6.568, 24.234]]}}, {"contact_face": "(10-10)", "contact_strains_percent": [2.5, -3.6], "area_angstrom2": 91.0, "formula": "As52Ga51Ir63La18", "electron_barrier_eV": 0.71, "hole_barrier_eV": 0.51, "interface_energy_J_per_m2": -0.26, "rough_electron_barriers_at_the_semiconductors_upper_and_lower_faces_from_the_field_in_its_middle_eV": [0.76, 0.66], "k_mesh": [4, 2, 1], "largest_force_eV_per_angstrom": 0.05, "relaxation_settled": true, "thickest_mixed_layer_angstrom": 3.2, "contact_atoms": 81, "contact_atoms_over_3.6_angstrom_from_the_semiconductors": 57, "structure_from_the_learned_potential": {"lattice_angstrom": [[4.01, 5.671, 0.0], [-12.029, 5.671, 0.0], [1.268, -1.314, 42.225]], "species": ["Ir", "Ir", "Ir", "Ir", "Ir", "Ir", "Ir", "Ir", "Ir", "Ir", "Ir", "Ir", "Ir", "Ir", "Ir", "Ir", "La", "Ga", "La", "Ir", "La", "Ir", "La", "Ir", "Ga", "As", "Ga", "As", "Ga", "As", "As", "La", "As", "As", "As", "As", "Ga", "Ga", "Ga", "Ga", "Ga", "Ga", "Ga", "Ga", "As", "As", "As", "As", "Ga", "As", "Ga", "As", "Ga", "As", "Ga", "As", "Ga", "As", "Ga", "As", "Ga", "As", "Ga", "As", "Ga", "As", "Ga", "As", "Ga", "As", "Ga", "As", "Ga", "As", "Ga", "As", "Ga", "As", "Ga", "As", "Ga", "As", "Ga", "As", "Ga", "As", "Ga", "As", "Ga", "As", "Ga", "As", "Ga", "As", "Ga", "As", "Ga", "As", "Ga", "As", "Ga", "As", "Ga", "As", "As", "As", "As", "As", "Ga", "Ga", "Ga", "Ga", "Ga", "As", "Ga", "Ga", "Ga", "As", "As", "As", "As", "Ga", "La", "As", "Ga", "As", "As", "Ga", "Ir", "La", "Ir", "Ir", "Ir", "La", "La", "La", "Ir", "Ir", "Ir", "Ir", "Ir", "Ir", "Ir", "Ir", "Ir", "Ir", "Ir", "Ir", "Ir", "Ir", "Ir", "Ir", "La", "La", "La", "La", "Ir", "Ir", "Ir", "Ir", "Ir", "Ir", "Ir", "Ir", "Ir", "Ir", "Ir", "Ir", "Ir", "Ir", "Ir", "Ir", "Ir", "Ir", "Ir", "Ir", "La", "La", "La", "La", "Ir", "Ir", "Ir", "Ir"], "cartesian_positions_angstrom": [[-0.291, 6.234, -17.554], [-6.394, 9.094, -17.422], [0.737, 2.021, -16.756], [-5.329, 4.826, -16.872], [-2.075, 7.838, -16.59], [-3.542, 2.888, -16.428], [-4.627, 7.483, -16.438], [-7.138, 6.793, -16.279], [-9.541, 5.703, -16.242], [1.418, 4.669, -16.352], [-1.096, 3.87, -16.375], [-8.04, 10.664, -16.112], [-7.513, 4.192, -15.648], [-3.108, 5.443, -15.709], [-1.518, 1.382, -15.519], [-9.094, 8.313, -15.491], [-0.463, 6.216, -14.442], [-3.26, 7.657, -14.345], [-6.246, 9.126, -14.205], [-2.418, 3.435, -14.112], [1.016, 1.677, -13.603], [-8.203, 6.217, -13.897], [-5.36, 5.244, -13.745], [2.427, 4.925, -13.84], [-1.943, 1.402, -12.719], [-4.149, 2.826, -12.425], [-8.1, 7.731, -11.953], [0.572, 4.4, -12.244], [-2.644, 8.291, -12.074], [-7.952, 10.217, -12.075], [-8.154, 4.587, -12.045], [-2.063, 4.194, -11.032], [-6.256, 7.29, -10.133], [-9.946, 7.176, -10.108], [-2.097, 7.082, -10.016], [-1.751, 1.451, -9.97], [0.261, 5.844, -10.117], [-7.848, 11.307, -9.931], [-8.063, 5.634, -9.831], [-4.401, 5.776, -10.326], [-6.042, 8.484, -8.014], [-10.021, 8.498, -8.062], [-1.975, 8.502, -8.004], [-2.012, 2.907, -7.946], [0.017, 4.317, -8.088], [-4.049, 4.324, -8.14], [-8.021, 4.171, -7.941], [-8.009, 9.91, -7.965], [-8.019, 5.671, -6.015], [-6.015, 7.088, -6.015], [-4.01, 5.671, -6.015], [-2.005, 7.088, -6.015], [0.0, 0.0, -6.015], [-10.024, 7.088, -6.015], [0.0, 5.671, -6.015], [-2.005, 1.418, -6.015], [-6.015, 8.506, -4.01], [-8.019, 4.253, -4.01], [-6.015, 2.835, -4.01], [-4.01, 4.253, -4.01], [2.005, 2.835, -4.01], [-8.019, 9.924, -4.01], [-2.005, 2.835, -4.01], [0.0, 4.253, -4.01], [-8.019, 5.671, -2.005], [-6.015, 7.088, -2.005], [-4.01, 5.671, -2.005], [-2.005, 7.088, -2.005], [-12.029, 5.671, -2.005], [-10.024, 7.088, -2.005], [0.0, 5.671, -2.005], [-2.005, 1.418, -2.005], [-6.015, 8.506, 0.0], [-8.019, 4.253, 0.0], [-6.015, 2.835, 0.0], [-4.01, 4.253, 0.0], [2.005, 2.835, 0.0], [-8.019, 9.924, 0.0], [-2.005, 2.835, 0.0], [0.0, 4.253, 0.0], [-8.019, 5.671, 2.005], [-6.015, 7.088, 2.005], [-4.01, 5.671, 2.005], [-2.005, 7.088, 2.005], [0.0, 0.0, 2.005], [-10.024, 7.088, 2.005], [0.0, 5.671, 2.005], [-2.005, 1.418, 2.005], [-6.015, 8.506, 4.01], [-8.019, 4.253, 4.01], [-6.015, 2.835, 4.01], [-4.01, 4.253, 4.01], [-10.024, 8.506, 4.01], [-8.019, 9.924, 4.01], [-2.005, 2.835, 4.01], [0.0, 4.253, 4.01], [-8.019, 5.671, 6.015], [-6.015, 7.088, 6.015], [-4.01, 5.671, 6.015], [-2.005, 7.088, 6.015], [0.0, 0.0, 6.015], [-10.024, 7.088, 6.015], [0.0, 5.671, 6.015], [-2.005, 1.418, 6.015], [-3.985, 4.149, 7.96], [-8.055, 4.194, 8.027], [-0.019, 4.277, 8.074], [-8.008, 10.017, 8.069], [-10.012, 8.599, 7.966], [-6.065, 8.531, 7.945], [-1.967, 2.8, 8.036], [-2.014, 8.432, 8.112], [-3.965, 5.658, 9.811], [-6.081, 6.927, 9.724], [-8.103, 5.645, 9.993], [-0.039, 5.662, 10.127], [-7.88, 11.456, 10.118], [-9.938, 7.306, 10.036], [-2.017, 1.437, 10.098], [-2.044, 7.188, 10.261], [-7.208, 9.737, 11.893], [-9.536, 8.844, 11.982], [-4.722, 7.787, 12.028], [-3.995, 4.63, 12.106], [-3.054, 2.377, 12.125], [-7.816, 5.046, 12.385], [0.54, 4.84, 12.54], [-10.086, 6.404, 13.021], [-5.643, 9.893, 14.073], [-2.078, 8.466, 13.852], [1.39, 2.858, 14.166], [0.5, 6.848, 14.148], [-4.417, 5.683, 14.218], [-1.652, 4.242, 14.456], [3.161, 5.74, 14.031], [-7.474, 7.246, 14.48], [-4.694, 7.888, 15.605], [-10.378, 6.296, 15.704], [-4.248, 3.414, 15.736], [1.171, 4.917, 15.94], [-8.303, 4.788, 16.328], [-5.809, 5.503, 16.435], [-9.262, 8.57, 16.508], [-6.721, 9.398, 16.47], [-0.758, 6.568, 16.544], [-3.255, 5.884, 16.584], [-2.327, 1.856, 16.518], [0.162, 2.597, 16.562], [-2.603, 8.487, 17.002], [3.459, 5.564, 17.025], [-1.532, 4.22, 17.69], [-7.495, 7.045, 17.673], [-4.974, 7.826, 18.903], [-10.139, 6.205, 18.692], [1.025, 4.938, 18.955], [-4.191, 3.506, 18.716], [-7.08, 4.695, 18.804], [-8.104, 9.36, 18.852], [-1.031, 1.836, 18.83], [-2.085, 6.581, 18.874], [-7.738, 7.006, 20.251], [3.635, 5.676, 20.623], [-1.739, 4.185, 20.269], [-2.35, 8.54, 20.62], [-3.32, 6.1, 21.232], [-8.301, 4.496, 21.225], [-9.321, 8.856, 21.197], [-2.29, 1.691, 21.157], [-5.855, 5.492, 21.139], [-6.783, 9.336, 21.231], [0.164, 2.63, 21.164], [-0.747, 6.493, 21.184], [-5.025, 7.781, 22.243], [-10.107, 6.333, 21.729], [1.083, 4.948, 22.142], [-4.083, 3.537, 21.72], [-2.481, 8.546, 23.606], [-7.648, 6.995, 23.546], [3.624, 5.671, 23.668], [-1.607, 4.191, 23.455], [-4.6, 5.41, 23.537], [-5.579, 10.144, 23.615], [1.514, 2.554, 23.525], [0.486, 7.316, 23.483]]}, "structure_relaxed_in_r2scan": {"lattice_angstrom": [[4.01, 5.671, 0.0], [-12.029, 5.671, 0.0], [1.356, -1.296, 42.32]], "species": ["Ir", "Ir", "Ir", "Ir", "Ir", "Ir", "Ir", "Ir", "Ir", "Ir", "Ir", "Ir", "Ir", "Ir", "Ir", "Ir", "La", "Ga", "La", "Ir", "La", "Ir", "La", "Ir", "Ga", "As", "Ga", "As", "Ga", "As", "As", "La", "As", "As", "As", "As", "Ga", "Ga", "Ga", "Ga", "Ga", "Ga", "Ga", "Ga", "As", "As", "As", "As", "Ga", "As", "Ga", "As", "Ga", "As", "Ga", "As", "Ga", "As", "Ga", "As", "Ga", "As", "Ga", "As", "Ga", "As", "Ga", "As", "Ga", "As", "Ga", "As", "Ga", "As", "Ga", "As", "Ga", "As", "Ga", "As", "Ga", "As", "Ga", "As", "Ga", "As", "Ga", "As", "Ga", "As", "Ga", "As", "Ga", "As", "Ga", "As", "Ga", "As", "Ga", "As", "Ga", "As", "Ga", "As", "As", "As", "As", "As", "Ga", "Ga", "Ga", "Ga", "Ga", "As", "Ga", "Ga", "Ga", "As", "As", "As", "As", "Ga", "La", "As", "Ga", "As", "As", "Ga", "Ir", "La", "Ir", "Ir", "Ir", "La", "La", "La", "Ir", "Ir", "Ir", "Ir", "Ir", "Ir", "Ir", "Ir", "Ir", "Ir", "Ir", "Ir", "Ir", "Ir", "Ir", "Ir", "La", "La", "La", "La", "Ir", "Ir", "Ir", "Ir", "Ir", "Ir", "Ir", "Ir", "Ir", "Ir", "Ir", "Ir", "Ir", "Ir", "Ir", "Ir", "Ir", "Ir", "Ir", "Ir", "La", "La", "La", "La", "Ir", "Ir", "Ir", "Ir"], "cartesian_positions_angstrom": [[-0.393, 6.198, -17.593], [-6.452, 9.067, -17.474], [0.705, 2.024, -16.754], [-5.365, 4.801, -16.931], [-2.129, 7.865, -16.559], [-3.588, 2.84, -16.502], [-4.663, 7.406, -16.478], [-7.161, 6.735, -16.312], [-9.589, 5.761, -16.281], [1.388, 4.625, -16.416], [-1.169, 3.874, -16.412], [-8.086, 10.716, -16.195], [-7.58, 4.18, -15.658], [-3.157, 5.41, -15.731], [-1.552, 1.394, -15.567], [-9.123, 8.32, -15.584], [-0.452, 6.13, -14.482], [-3.312, 7.626, -14.341], [-6.283, 9.113, -14.284], [-2.549, 3.367, -14.138], [1.019, 1.706, -13.579], [-8.245, 6.229, -13.917], [-5.404, 5.158, -13.774], [2.489, 4.938, -13.9], [-1.989, 1.369, -12.692], [-4.175, 2.771, -12.37], [-8.059, 7.697, -11.91], [0.705, 4.477, -12.173], [-2.665, 8.257, -12.044], [-7.921, 10.19, -12.09], [-8.24, 4.558, -12.081], [-2.021, 4.193, -11.139], [-6.256, 7.226, -10.092], [-9.947, 7.154, -10.102], [-2.084, 7.032, -9.983], [-1.743, 1.467, -9.968], [0.286, 5.842, -10.027], [-7.864, 11.3, -9.944], [-8.074, 5.569, -9.845], [-4.418, 5.677, -10.367], [-6.063, 8.472, -8.012], [-10.014, 8.493, -8.063], [-1.964, 8.49, -8.009], [-2.024, 2.931, -7.94], [0.026, 4.306, -8.053], [-4.052, 4.333, -8.132], [-8.029, 4.147, -7.927], [-8.011, 9.918, -7.962], [-8.019, 5.671, -6.015], [-6.015, 7.088, -6.015], [-4.01, 5.671, -6.015], [-2.005, 7.088, -6.015], [0.0, 0.0, -6.015], [-10.024, 7.088, -6.015], [0.0, 5.671, -6.015], [-2.005, 1.418, -6.015], [-6.015, 8.506, -4.01], [-8.019, 4.253, -4.01], [-6.015, 2.835, -4.01], [-4.01, 4.253, -4.01], [2.005, 2.835, -4.01], [-8.019, 9.924, -4.01], [-2.005, 2.835, -4.01], [0.0, 4.253, -4.01], [-8.019, 5.671, -2.005], [-6.015, 7.088, -2.005], [-4.01, 5.671, -2.005], [-2.005, 7.088, -2.005], [-12.029, 5.671, -2.005], [-10.024, 7.088, -2.005], [0.0, 5.671, -2.005], [-2.005, 1.418, -2.005], [-6.015, 8.506, 0.0], [-8.019, 4.253, 0.0], [-6.015, 2.835, 0.0], [-4.01, 4.253, 0.0], [2.005, 2.835, 0.0], [-8.019, 9.924, 0.0], [-2.005, 2.835, 0.0], [0.0, 4.253, 0.0], [-8.019, 5.671, 2.005], [-6.015, 7.088, 2.005], [-4.01, 5.671, 2.005], [-2.005, 7.088, 2.005], [0.0, 0.0, 2.005], [-10.024, 7.088, 2.005], [0.0, 5.671, 2.005], [-2.005, 1.418, 2.005], [-6.015, 8.506, 4.01], [-8.019, 4.253, 4.01], [-6.015, 2.835, 4.01], [-4.01, 4.253, 4.01], [-10.024, 8.506, 4.01], [-8.019, 9.924, 4.01], [-2.005, 2.835, 4.01], [0.0, 4.253, 4.01], [-8.019, 5.671, 6.015], [-6.015, 7.088, 6.015], [-4.01, 5.671, 6.015], [-2.005, 7.088, 6.015], [0.0, 0.0, 6.015], [-10.024, 7.088, 6.015], [0.0, 5.671, 6.015], [-2.005, 1.418, 6.015], [-3.996, 4.143, 7.95], [-8.049, 4.205, 8.017], [-0.027, 4.283, 8.061], [-8.006, 10.01, 8.064], [-10.024, 8.606, 7.949], [-6.056, 8.525, 7.952], [-1.974, 2.793, 8.04], [-2.021, 8.421, 8.119], [-3.948, 5.634, 9.817], [-6.072, 6.896, 9.698], [-8.127, 5.666, 9.985], [-0.015, 5.666, 10.117], [-7.884, 11.413, 10.142], [-9.977, 7.307, 9.992], [-2.001, 1.443, 10.11], [-2.035, 7.177, 10.259], [-7.218, 9.688, 11.914], [-9.58, 8.816, 11.967], [-4.768, 7.806, 12.031], [-3.916, 4.676, 12.137], [-3.071, 2.364, 12.147], [-7.844, 5.039, 12.359], [0.51, 4.835, 12.538], [-10.058, 6.412, 13.078], [-5.65, 9.892, 14.119], [-2.127, 8.532, 13.888], [1.367, 2.875, 14.188], [0.478, 6.829, 14.184], [-4.431, 5.638, 14.264], [-1.646, 4.203, 14.488], [3.189, 5.684, 14.104], [-7.46, 7.229, 14.482], [-4.73, 7.86, 15.665], [-10.3, 6.309, 15.711], [-4.225, 3.396, 15.791], [1.119, 4.895, 15.975], [-8.318, 4.734, 16.408], [-5.819, 5.442, 16.438], [-9.282, 8.616, 16.584], [-6.745, 9.386, 16.484], [-0.781, 6.596, 16.552], [-3.27, 5.887, 16.59], [-2.33, 1.798, 16.577], [0.18, 2.506, 16.609], [-2.581, 8.487, 17.001], [3.472, 5.568, 17.04], [-1.518, 4.213, 17.674], [-7.49, 7.045, 17.652], [-4.941, 7.812, 18.918], [-10.153, 6.228, 18.766], [1.052, 4.965, 18.976], [-4.189, 3.455, 18.792], [-7.087, 4.719, 18.873], [-8.091, 9.324, 18.899], [-1.021, 1.885, 18.88], [-2.071, 6.516, 18.913], [-7.64, 7.0, 20.2], [3.573, 5.658, 20.713], [-1.677, 4.172, 20.211], [-2.42, 8.49, 20.704], [-3.298, 6.003, 21.248], [-8.304, 4.561, 21.238], [-9.288, 8.769, 21.227], [-2.275, 1.759, 21.264], [-5.834, 5.451, 21.233], [-6.753, 9.373, 21.243], [0.185, 2.611, 21.243], [-0.733, 6.504, 21.24], [-4.943, 7.812, 22.285], [-10.186, 6.292, 21.779], [1.163, 4.947, 22.198], [-4.173, 3.473, 21.777], [-2.46, 8.586, 23.675], [-7.638, 6.99, 23.53], [3.665, 5.665, 23.729], [-1.611, 4.19, 23.465], [-4.563, 5.475, 23.594], [-5.504, 10.1, 23.673], [1.536, 2.583, 23.589], [0.489, 7.255, 23.54]]}}, {"contact_face": "(10-10)", "contact_strains_percent": [5.9, -6.8], "area_angstrom2": 68.2, "formula": "As45Ga45Ir47La16", "electron_barrier_eV": 0.48, "hole_barrier_eV": 0.74, "interface_energy_J_per_m2": -0.99, "k_mesh": [4, 4, 1], "largest_force_eV_per_angstrom": 0.112, "relaxation_settled": true, "thickest_mixed_layer_angstrom": 2.8, "contact_atoms": 63, "contact_atoms_over_3.6_angstrom_from_the_semiconductors": 43, "structure_from_the_learned_potential": {"lattice_angstrom": [[4.01, 5.671, 0.0], [-8.019, 5.671, 0.0], [-5.163, -0.694, 47.825]], "species": ["Ir", "Ir", "Ir", "Ir", "Ir", "Ir", "Ir", "Ir", "Ir", "Ir", "Ir", "Ir", "La", "La", "La", "Ir", "Ir", "Ir", "Ga", "Ga", "As", "Ga", "As", "Ga", "As", "La", "La", "As", "As", "Ga", "Ga", "As", "As", "As", "Ga", "As", "Ga", "Ga", "Ga", "Ga", "Ga", "As", "As", "As", "Ga", "As", "Ga", "As", "Ga", "As", "Ga", "As", "Ga", "As", "Ga", "As", "Ga", "As", "Ga", "As", "Ga", "As", "Ga", "As", "Ga", "As", "Ga", "As", "Ga", "As", "Ga", "As", "Ga", "As", "Ga", "As", "Ga", "As", "Ga", "As", "Ga", "As", "Ga", "As", "Ga", "As", "As", "As", "As", "Ga", "Ga", "Ga", "Ga", "As", "Ga", "Ga", "As", "As", "Ga", "As", "As", "Ga", "As", "Ga", "La", "As", "La", "Ga", "As", "As", "Ga", "Ga", "Ir", "Ir", "Ir", "La", "La", "La", "Ir", "Ir", "Ir", "Ir", "Ir", "Ir", "Ir", "Ir", "Ir", "Ir", "Ir", "La", "La", "La", "Ir", "Ir", "Ir", "Ir", "Ir", "Ir", "Ir", "Ir", "Ir", "Ir", "Ir", "Ir", "Ir", "Ir", "Ir", "La", "La", "La", "Ir", "Ir", "Ir"], "cartesian_positions_angstrom": [[-1.815, 3.564, -20.487], [-3.589, 7.22, -19.898], [-4.101, 11.16, -20.049], [-1.397, 5.888, -19.417], [1.76, 6.911, -19.48], [-3.835, 4.608, -19.255], [-2.305, 9.349, -19.204], [-5.374, 9.03, -19.322], [0.202, 2.432, -19.372], [-5.843, 6.306, -18.959], [0.707, 4.989, -18.113], [-0.287, 7.772, -18.091], [-1.708, 3.611, -17.266], [-3.544, 7.334, -17.069], [-4.412, 11.134, -17.3], [-5.138, 4.575, -16.909], [-6.56, 8.183, -17.076], [0.861, 6.434, -15.89], [-0.91, 8.189, -15.64], [1.525, 4.117, -15.332], [-6.274, 6.337, -15.431], [-3.991, 4.908, -14.674], [1.466, 8.47, -14.461], [-0.373, 5.617, -13.966], [-2.406, 7.029, -13.992], [-5.274, 7.688, -12.868], [-0.866, 0.653, -13.713], [0.169, 4.1, -12.126], [-4.166, 4.484, -12.094], [-2.119, 3.167, -11.978], [-1.946, 8.487, -11.903], [-3.777, 10.039, -11.987], [-6.054, 7.248, -10.015], [1.994, 7.089, -10.166], [0.044, 5.571, -10.078], [-1.978, 6.993, -9.993], [-4.135, 5.765, -9.936], [-3.931, 11.383, -9.962], [-6.002, 8.531, -7.977], [-1.999, 2.811, -8.061], [-1.999, 8.493, -8.017], [-4.006, 4.235, -8.035], [0.005, 4.241, -8.024], [-4.002, 9.931, -8.0], [-4.01, 5.671, -6.015], [-2.005, 7.088, -6.015], [0.0, 0.0, -6.015], [-6.015, 7.088, -6.015], [0.0, 5.671, -6.015], [-2.005, 1.418, -6.015], [-2.005, 8.506, -4.01], [-4.01, 4.253, -4.01], [2.005, 2.835, -4.01], [-4.01, 9.924, -4.01], [-2.005, 2.835, -4.01], [0.0, 4.253, -4.01], [-4.01, 5.671, -2.005], [-2.005, 7.088, -2.005], [0.0, 0.0, -2.005], [-6.015, 7.088, -2.005], [0.0, 5.671, -2.005], [-2.005, 1.418, -2.005], [-2.005, 8.506, 0.0], [-4.01, 4.253, 0.0], [2.005, 2.835, 0.0], [-4.01, 9.924, 0.0], [-2.005, 2.835, 0.0], [0.0, 4.253, 0.0], [-4.01, 5.671, 2.005], [-2.005, 7.088, 2.005], [0.0, 0.0, 2.005], [-6.015, 7.088, 2.005], [0.0, 5.671, 2.005], [-2.005, 1.418, 2.005], [-2.005, 8.506, 4.01], [-4.01, 4.253, 4.01], [2.005, 2.835, 4.01], [-4.01, 9.924, 4.01], [-2.005, 2.835, 4.01], [0.0, 4.253, 4.01], [-4.01, 5.671, 6.015], [-2.005, 7.088, 6.015], [0.0, 0.0, 6.015], [-6.015, 7.088, 6.015], [0.0, 5.671, 6.015], [-2.005, 1.418, 6.015], [-4.01, 9.896, 7.99], [-0.006, 4.23, 7.996], [-4.0, 4.269, 8.062], [-6.011, 8.516, 7.967], [-2.032, 2.845, 8.025], [-1.976, 8.474, 8.082], [-4.135, 11.361, 9.919], [-6.02, 6.932, 9.841], [-0.075, 5.666, 9.95], [-3.866, 5.714, 10.05], [1.92, 7.145, 10.096], [-1.956, 7.217, 10.214], [-5.984, 8.331, 11.726], [-4.294, 10.133, 11.974], [0.068, 4.263, 12.024], [-1.882, 2.828, 12.225], [-3.682, 4.608, 12.34], [-2.099, 10.123, 12.967], [-0.807, 7.12, 13.167], [-6.079, 6.792, 13.817], [2.024, 4.167, 14.345], [-3.73, 6.202, 14.485], [-2.186, 1.84, 14.583], [-2.849, 8.703, 14.918], [-1.209, 4.917, 15.545], [0.021, 0.809, 15.528], [-2.346, 6.791, 16.549], [-0.884, 2.815, 16.64], [-3.736, 10.059, 16.732], [-4.352, 3.652, 16.762], [-5.42, 7.542, 16.987], [1.17, 5.777, 17.202], [-1.798, 4.813, 18.249], [-0.008, 0.838, 18.335], [-0.954, 7.306, 18.951], [0.307, 3.4, 19.0], [-2.153, 2.294, 19.033], [-4.961, 9.79, 19.146], [-2.379, 10.315, 19.009], [-3.461, 6.625, 19.035], [-3.976, 4.117, 19.554], [-5.895, 7.214, 19.695], [1.037, 5.665, 20.069], [-2.945, 8.511, 21.42], [-0.314, 0.901, 21.405], [-1.571, 4.759, 21.371], [-4.838, 5.675, 21.432], [1.787, 3.518, 21.384], [0.252, 7.821, 21.277], [-5.837, 7.433, 23.176], [1.046, 5.703, 22.663], [-3.975, 3.859, 23.15], [-0.962, 7.133, 23.655], [-6.265, 4.915, 23.535], [0.395, 3.511, 23.856], [-3.55, 6.396, 23.621], [-4.973, 9.916, 23.692], [-2.193, 2.12, 23.871], [-2.977, 8.566, 24.806], [0.037, 0.989, 24.39], [-1.825, 4.627, 24.375], [-4.197, 3.863, 26.21], [-5.766, 7.555, 26.294], [1.032, 5.703, 25.849], [-2.108, 6.481, 26.051], [-3.954, 10.57, 26.159], [-0.948, 2.785, 26.16]]}, "structure_relaxed_in_r2scan": {"lattice_angstrom": [[4.01, 5.671, 0.0], [-8.019, 5.671, 0.0], [-5.141, -0.64, 47.899]], "species": ["Ir", "Ir", "Ir", "Ir", "Ir", "Ir", "Ir", "Ir", "Ir", "Ir", "Ir", "Ir", "La", "La", "La", "Ir", "Ir", "Ir", "Ga", "Ga", "As", "Ga", "As", "Ga", "As", "La", "La", "As", "As", "Ga", "Ga", "As", "As", "As", "Ga", "As", "Ga", "Ga", "Ga", "Ga", "Ga", "As", "As", "As", "Ga", "As", "Ga", "As", "Ga", "As", "Ga", "As", "Ga", "As", "Ga", "As", "Ga", "As", "Ga", "As", "Ga", "As", "Ga", "As", "Ga", "As", "Ga", "As", "Ga", "As", "Ga", "As", "Ga", "As", "Ga", "As", "Ga", "As", "Ga", "As", "Ga", "As", "Ga", "As", "Ga", "As", "As", "As", "As", "Ga", "Ga", "Ga", "Ga", "As", "Ga", "Ga", "As", "As", "Ga", "As", "As", "Ga", "As", "Ga", "La", "As", "La", "Ga", "As", "As", "Ga", "Ga", "Ir", "Ir", "Ir", "La", "La", "La", "Ir", "Ir", "Ir", "Ir", "Ir", "Ir", "Ir", "Ir", "Ir", "Ir", "Ir", "La", "La", "La", "Ir", "Ir", "Ir", "Ir", "Ir", "Ir", "Ir", "Ir", "Ir", "Ir", "Ir", "Ir", "Ir", "Ir", "Ir", "La", "La", "La", "Ir", "Ir", "Ir"], "cartesian_positions_angstrom": [[-1.801, 3.526, -20.469], [-3.537, 7.197, -19.923], [-4.12, 11.122, -20.015], [-1.289, 5.894, -19.402], [1.659, 6.818, -19.45], [-3.78, 4.642, -19.262], [-2.309, 9.361, -19.232], [-5.353, 8.947, -19.346], [0.182, 2.333, -19.374], [-5.825, 6.277, -19.005], [0.755, 4.785, -18.086], [-0.318, 7.892, -18.094], [-1.71, 3.6, -17.241], [-3.485, 7.328, -17.102], [-4.427, 11.117, -17.294], [-5.158, 4.614, -16.936], [-6.51, 8.066, -17.089], [0.737, 6.398, -15.978], [-0.912, 8.248, -15.621], [1.448, 4.071, -15.415], [-6.306, 6.302, -15.365], [-3.963, 4.935, -14.736], [1.432, 8.401, -14.487], [-0.467, 5.516, -14.047], [-2.397, 7.073, -13.968], [-5.326, 7.71, -12.854], [-0.936, 0.533, -13.747], [0.164, 4.108, -12.136], [-4.126, 4.485, -12.107], [-2.108, 3.123, -11.987], [-1.917, 8.5, -11.911], [-3.767, 10.03, -11.953], [-6.064, 7.232, -10.002], [1.989, 7.078, -10.145], [0.026, 5.563, -10.09], [-1.98, 7.004, -9.995], [-4.129, 5.762, -9.951], [-3.943, 11.373, -9.949], [-6.009, 8.528, -7.98], [-2.006, 2.807, -8.064], [-1.995, 8.489, -8.024], [-4.005, 4.242, -8.029], [-0.001, 4.241, -8.02], [-4.004, 9.92, -7.985], [-4.01, 5.671, -6.015], [-2.005, 7.088, -6.015], [0.0, 0.0, -6.015], [-6.015, 7.088, -6.015], [0.0, 5.671, -6.015], [-2.005, 1.418, -6.015], [-2.005, 8.506, -4.01], [-4.01, 4.253, -4.01], [2.005, 2.835, -4.01], [-4.01, 9.924, -4.01], [-2.005, 2.835, -4.01], [0.0, 4.253, -4.01], [-4.01, 5.671, -2.005], [-2.005, 7.088, -2.005], [0.0, 0.0, -2.005], [-6.015, 7.088, -2.005], [0.0, 5.671, -2.005], [-2.005, 1.418, -2.005], [-2.005, 8.506, 0.0], [-4.01, 4.253, 0.0], [2.005, 2.835, 0.0], [-4.01, 9.924, 0.0], [-2.005, 2.835, 0.0], [0.0, 4.253, 0.0], [-4.01, 5.671, 2.005], [-2.005, 7.088, 2.005], [0.0, 0.0, 2.005], [-6.015, 7.088, 2.005], [0.0, 5.671, 2.005], [-2.005, 1.418, 2.005], [-2.005, 8.506, 4.01], [-4.01, 4.253, 4.01], [2.005, 2.835, 4.01], [-4.01, 9.924, 4.01], [-2.005, 2.835, 4.01], [0.0, 4.253, 4.01], [-4.01, 5.671, 6.015], [-2.005, 7.088, 6.015], [0.0, 0.0, 6.015], [-6.015, 7.088, 6.015], [0.0, 5.671, 6.015], [-2.005, 1.418, 6.015], [-4.01, 9.894, 7.993], [-0.004, 4.232, 7.986], [-3.998, 4.267, 8.038], [-6.014, 8.506, 7.979], [-2.03, 2.84, 8.032], [-1.973, 8.474, 8.08], [-4.137, 11.349, 9.936], [-6.012, 6.924, 9.849], [-0.061, 5.684, 9.93], [-3.864, 5.695, 10.042], [1.935, 7.157, 10.095], [-1.965, 7.226, 10.196], [-5.963, 8.316, 11.748], [-4.317, 10.155, 12.02], [0.1, 4.273, 11.976], [-1.867, 2.86, 12.245], [-3.69, 4.626, 12.32], [-2.113, 10.145, 13.003], [-0.806, 7.103, 13.162], [-6.041, 6.81, 13.871], [1.926, 4.214, 14.385], [-3.653, 6.164, 14.548], [-2.185, 1.886, 14.619], [-2.814, 8.654, 14.949], [-1.268, 5.033, 15.575], [0.008, 0.872, 15.561], [-2.267, 6.985, 16.739], [-0.916, 2.88, 16.687], [-3.682, 10.081, 16.734], [-4.267, 3.661, 16.741], [-5.351, 7.596, 17.007], [1.181, 5.817, 17.229], [-1.8, 4.875, 18.276], [0.004, 0.894, 18.3], [-0.898, 7.334, 19.047], [0.334, 3.429, 19.0], [-2.168, 2.345, 19.071], [-4.96, 9.832, 19.146], [-2.373, 10.397, 19.059], [-3.452, 6.654, 19.156], [-3.967, 4.146, 19.574], [-5.912, 7.274, 19.69], [1.052, 5.702, 20.124], [-2.912, 8.558, 21.473], [-0.296, 0.912, 21.417], [-1.575, 4.835, 21.396], [-4.867, 5.705, 21.472], [1.854, 3.602, 21.417], [0.309, 7.855, 21.352], [-5.872, 7.489, 23.196], [1.061, 5.73, 22.684], [-3.959, 3.888, 23.203], [-0.955, 7.147, 23.751], [-6.22, 4.978, 23.676], [0.394, 3.568, 23.908], [-3.607, 6.416, 23.7], [-4.934, 9.945, 23.75], [-2.192, 2.155, 23.912], [-2.958, 8.564, 24.915], [0.048, 1.051, 24.422], [-1.858, 4.658, 24.414], [-4.213, 3.864, 26.283], [-5.687, 7.591, 26.32], [1.055, 5.726, 25.942], [-2.126, 6.466, 26.144], [-3.804, 10.638, 26.202], [-0.916, 2.834, 26.206]]}}], "notes_on_the_results": {"notes": ["in all of its cells the two crystals have mixed, so the interface isn't abrupt: the barrier there is that of the mixed layer found, and not of the contact's own crystal and face, and the interface energy includes the heat of that reaction, as far as this thin cell and short search let it go", "the search could add or remove atoms at the chemical potentials given, as if from a reservoir, and the interface energy includes what that gained; had the two crystals been their only source, with pure elements left over, the same cells would give −0.13 J/m², or less if those elements reacted in turn", "the calculated gap is 0.2 to 0.4 eV narrower than the measured one"]}, "run_times": ["structure search with the learned potential PET-MAD, 4 runs (91 to 184 atoms): 413 to 889 s each on 16 vCPUs (AMD EPYC, Intel Xeon).", "r²SCAN relaxation in our DFT code, 3 runs (91 to 153 atoms): 149 to 495 s each on 16 vCPUs (AMD EPYC, Intel Xeon).", "r²SCAN single point in our DFT code (142 atoms): 1,622 s on 16 vCPUs (AMD EPYC).", "r²SCAN single point in our DFT code (91 atoms): 102 s on 16 vCPUs (AMD EPYC).", "r²SCAN relaxation in our DFT code (184 atoms): 569 s on 60 vCPUs (AMD EPYC).", "r²SCAN single point in our DFT code, 2 runs (153 to 184 atoms): 146 to 212 s each on 60 vCPUs (Intel Xeon)."]}